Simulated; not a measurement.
{"material": "amorphous Hf₀.₉Ti₀.₁O₂ on monolayer WSe₂", "family": "amorphous insulators on monolayer channels", "design": {"channel": "WSe2", "host": "Hf", "guest": "Ti", "share": 0.1, "nitrogen": 0}, "what": "one periodic stack of amorphous Hf₀.₉Ti₀.₁O₂ and monolayer WSe₂, with two interfaces", "formula": "Hf36Ti4W12H8O84Se24", "method": "A stack is periodic, with one perfect trigonal prismatic sheet of 12 formula units between the two faces of a film of the insulator. The film was melted and quenched alone by the learned potential PET-MAD, with every mass set to 25 u, and four hydrogens on each face, which extra anions balance (two H₂O in an oxide). Restraints kept it within 21 Å, the anions apart, and each hydrogen on an anion near its face. That potential, with D3's dispersion, laid the sheet on the film and set the stack's height. Then r²SCAN+rVV10 relaxed its atoms for up to about eight steps at Γ, and r²SCAN at one other k-point lined up the sheet and the film's middle by the potentials at their atoms. The insulator's edges are medians over 6 cells of the glass alone, which PET-MAD quenched and r²SCAN relaxed. They are from PBE0 with 1/ε∞ of exact exchange, in one snapshot of PET-MAD's zero-point and 300 K vibrations. The sheet is cut from the 2H crystal, as r²SCAN+rVV10 relaxes that. Its edges are the free sheet's in HSE06, each moved as spin–orbit coupling moves r²SCAN's. The code is our DFT code, but for the crystal, the spin–orbit shifts and the glass's ε∞, which are VASP's.", "check_against_measurements": {"summary": "This method failed its check, against 20 barriers for holes by photoemission on MoS₂ and WS₂ of one or more layers. A change of insulator was 1.31 eV off (root mean square), where 0.5 was allowed and predicting no change gives 1.28. The values were 1.0 eV off, and the worst, one each of TiO₂ and ZnO, 2.5 eV. Three changes of channel on silica were 0.95 eV off, against 0.57. Six conduction edges by internal photoemission were from 0.4 eV too low to 1.4 eV too high. These figures are from before hydrogen was tethered to the anions in the melt. The channel's gap, which the barrier for electrons subtracts, is unchecked, as are the density, the permittivity and the bonds.", "properties": {}}, "caveats": ["The barriers rest on the dipoles of the film's faces, which the potential and the assumed amount of hydrogen set, and the standard errors leave that out. The potential feels no long-range field, and nothing keeps a film unpolarised. So a stack's barriers are for the film's middle, between faces whose own can differ by 2 eV. An insulator that is grown on a sheet may meet it quite differently, and its screening of the sheet's gap isn't included.", "A stack has a gap if r²SCAN gives it over 0.3 eV at its one k-point. The others are averaged in, and the mean is unsound if they are the majority.", "By our own rule, a cell is partly crystallised if its cations' strongest Bragg peak is over half a perfect crystal's. Glassy ones have 0.15 to 0.4 of it, and some lie between.", "The hybrid's gaps of these glasses can miss those of real films by about 2 eV either way. Silica's is 9.9 eV against a measured 8.9 (Afanas'ev and Stesmans, 2000).", "The quick quench leaves defects in some films, such as molecules of water, or silicon with under four anions."], "this_stack": {"electron_barrier_ev": 1.295, "hole_barrier_ev": 2.768, "r2scan_gap_at_one_k_point_ev": 1.751}, "mean_of_all_stacks": {"electron_barrier_ev": 1.17, "hole_barrier_ev": 2.893, "percent_with_a_gap": 100.0}, "partly_crystallised": false, "strongest_bragg_peak_of_the_cations": 0.293, "closest_pair_across_without_hydrogen": {"atoms": "Se–O", "angstrom": 3.26}, "hydrogens_on_no_anion": 0, "oxygens_with_two_or_more_hydrogens": 0, "quench_ps": 14.4, "structure_from_learned_potential": {"lattice_angstrom": [[11.424, 0.0, 0.0], [-5.712, 9.894, 0.0], [0.0, 0.0, 26.512]], "sites_fractional": [["W", 0.175, 0.6833, 0.0607], ["Se", 0.8428, 0.3501, 0.9975], ["Se", 0.8425, 0.3512, 0.1231], ["W", 0.3427, 0.0187, 0.0609], ["Se", 0.0102, 0.6845, 0.9975], ["Se", 0.0085, 0.6837, 0.1231], ["W", 0.1756, 0.1838, 0.0605], ["Se", 0.8434, 0.8516, 0.9972], ["Se", 0.8421, 0.8505, 0.123], ["W", 0.3425, 0.5174, 0.0604], ["Se", 0.0096, 0.1841, 0.9976], ["Se", 0.009, 0.1839, 0.1233], ["W", 0.5101, 0.8508, 0.0607], ["Se", 0.176, 0.5176, 0.9978], ["Se", 0.1758, 0.517, 0.1233], ["W", 0.5096, 0.3508, 0.0599], ["Se", 0.1764, 0.0177, 0.9978], ["Se", 0.1753, 0.0174, 0.1234], ["W", 0.6763, 0.685, 0.0597], ["Se", 0.3423, 0.3508, 0.9976], ["Se", 0.3434, 0.351, 0.123], ["W", 0.8429, 0.0175, 0.0604], ["Se", 0.5085, 0.6842, 0.9975], ["Se", 0.5097, 0.6837, 0.123], ["W", 0.6761, 0.1841, 0.0604], ["Se", 0.3425, 0.8517, 0.9991], ["Se", 0.3426, 0.8507, 0.1233], ["W", 0.8433, 0.5175, 0.0598], ["Se", 0.5092, 0.1836, 0.9976], ["Se", 0.5102, 0.1856, 0.1232], ["W", 0.0092, 0.8508, 0.0604], ["Se", 0.6761, 0.5174, 0.9971], ["Se", 0.6775, 0.5191, 0.1215], ["W", 0.0091, 0.3504, 0.0605], ["Se", 0.6758, 0.0169, 0.9977], ["Se", 0.6763, 0.0176, 0.1233], ["O", 0.5038, 0.236, 0.8126], ["Hf", 0.1619, 0.4303, 0.3888], ["Hf", 0.6618, 0.2796, 0.7583], ["O", 0.6295, 0.6926, 0.4641], ["O", 0.6278, 0.9416, 0.5212], ["Hf", 0.3532, 0.5843, 0.5819], ["O", 0.7027, 0.8655, 0.6077], ["O", 0.8853, 0.5738, 0.6274], ["O", 0.5976, 0.4146, 0.2269], ["O", 0.8039, 0.4002, 0.4338], ["Hf", 0.4284, 0.5608, 0.4673], ["O", 0.0829, 0.3049, 0.7446], ["O", 0.0978, 0.9051, 0.4411], ["O", 0.2303, 0.5733, 0.3302], ["O", 0.5396, 0.9365, 0.6813], ["O", 0.5436, 0.5417, 0.382], ["O", 0.8483, 0.7631, 0.5593], ["O", 0.1564, 0.4456, 0.5883], ["Ti", 0.6018, 0.9549, 0.7465], ["O", 0.8715, 0.6589, 0.4055], ["O", 0.3231, 0.1972, 0.553], ["O", 0.5411, 0.2845, 0.6218], ["Hf", 0.5893, 0.4603, 0.2972], ["O", 0.4179, 0.4515, 0.6219], ["Hf", 0.4078, 0.3365, 0.3998], ["O", 0.3238, 0.4246, 0.5311], ["Hf", 0.5263, 0.1044, 0.6583], ["O", 0.8079, 0.7862, 0.6731], ["O", 0.4756, 0.5472, 0.2807], ["Hf", 0.6253, 0.2951, 0.4728], ["O", 0.1297, 0.1199, 0.488], ["Hf", 0.1302, 0.2499, 0.537], ["Hf", 0.4713, 0.3857, 0.5567], ["O", 0.946, 0.8964, 0.3665], ["O", 0.4987, 0.3962, 0.4756], ["O", 0.287, 0.2014, 0.67], ["Hf", 0.2269, 0.066, 0.6132], ["O", 0.99, 0.4164, 0.6803], ["O", 0.097, 0.1397, 0.5978], ["O", 0.8652, 0.1386, 0.6308], ["O", 0.278, 0.13, 0.4099], ["Ti", 0.1732, 0.2093, 0.725], ["O", 0.3389, 0.5499, 0.8081], ["O", 0.8688, 0.3506, 0.7773], ["O", 0.42, 0.6626, 0.6578], ["O", 0.6306, 0.8134, 0.3648], ["Hf", 0.7413, 0.739, 0.3977], ["O", 0.3569, 0.6249, 0.4096], ["O", 0.6118, 0.0972, 0.5917], ["Hf", 0.0238, 0.4974, 0.6108], ["O", 0.3436, 0.3925, 0.7292], ["O", 0.2827, 0.3833, 0.4369], ["Hf", 0.8173, 0.6236, 0.6934], ["O", 0.2916, 0.8869, 0.81], ["Hf", 0.1781, 0.6585, 0.4836], ["O", 0.7402, 0.6618, 0.3201], ["O", 0.2155, 0.1153, 0.7694], ["Hf", 0.309, 0.7253, 0.8207], ["O", 0.78, 0.0456, 0.7467], ["O", 0.6699, 0.4223, 0.5401], ["O", 0.007, 0.0933, 0.6928], ["O", 0.3411, 0.6471, 0.5086], ["O", 0.8391, 0.3453, 0.5878], ["Ti", 0.039, 0.8044, 0.3823], ["O", 0.1556, 0.7189, 0.4161], ["Hf", 0.8797, 0.4994, 0.3658], ["O", 0.5743, 0.6018, 0.7108], ["O", 0.2794, 0.3706, 0.3462], ["Hf", 0.4435, 0.6393, 0.3357], ["Hf", 0.254, 0.7581, 0.3504], ["O", 0.4657, 0.1165, 0.5024], ["O", 0.554, 0.6382, 0.559], ["O", 0.7296, 0.4102, 0.3205], ["Hf", 0.0108, 0.7617, 0.5801], ["Hf", 0.5946, 0.9731, 0.3643], ["Hf", 0.4636, 0.9519, 0.5438], ["O", 0.0462, 0.623, 0.5406], ["O", 0.492, 0.7824, 0.7732], ["O", 0.6607, 0.5263, 0.6372], ["Hf", 0.3938, 0.0913, 0.3578], ["O", 0.0516, 0.9031, 0.636], ["Hf", 0.0169, 0.0396, 0.4253], ["Hf", 0.9062, 0.2069, 0.703], ["O", 0.5313, 0.2426, 0.4076], ["Ti", 0.7236, 0.4083, 0.6016], ["O", 0.9681, 0.3866, 0.3695], ["Hf", 0.4029, 0.592, 0.7339], ["O", 0.0247, 0.2149, 0.4099], ["O", 0.9701, 0.6421, 0.7332], ["O", 0.3321, 0.9537, 0.7036], ["O", 0.1469, 0.934, 0.548], ["O", 0.7446, 0.1107, 0.4027], ["O", 0.0911, 0.4678, 0.4551], ["O", 0.4377, 0.2768, 0.3257], ["O", 0.3843, 0.7808, 0.5886], ["Hf", 0.7289, 0.8297, 0.5246], ["O", 0.438, 0.8109, 0.3167], ["O", 0.5694, 0.1102, 0.319], ["Hf", 0.9091, 0.9784, 0.6269], ["O", 0.9667, 0.2525, 0.5136], ["Hf", 0.0535, 0.5332, 0.746], ["O", 0.7342, 0.21, 0.4965], ["O", 0.2518, 0.653, 0.7239], ["O", 0.4235, 0.9446, 0.3934], ["Hf", 0.4841, 0.3819, 0.6835], ["O", 0.3611, 0.9874, 0.6103], ["O", 0.2966, 0.867, 0.4978], ["Hf", 0.6168, 0.6843, 0.6375], ["Hf", 0.7882, 0.1318, 0.5571], ["Hf", 0.2597, 0.0324, 0.4872], ["O", 0.6805, 0.4519, 0.7304], ["O", 0.4875, 0.212, 0.7153], ["O", 0.367, 0.7432, 0.8902], ["O", 0.88, 0.0154, 0.5494], ["O", 0.139, 0.6956, 0.6336], ["O", 0.8394, 0.9055, 0.4531], ["O", 0.5564, 0.0706, 0.7759], ["Hf", 0.3498, 0.0493, 0.7695], ["Hf", 0.3243, 0.7958, 0.6615], ["O", 0.7152, 0.2207, 0.6943], ["O", 0.2195, 0.9192, 0.3394], ["Hf", 0.8884, 0.2741, 0.4414], ["O", 0.1187, 0.5796, 0.8156], ["O", 0.038, 0.6717, 0.334], ["H", 0.8142, 0.7221, 0.2989], ["H", 0.6375, 0.206, 0.3155], ["H", 0.2891, 0.3652, 0.3104], ["H", 0.5401, 0.4278, 0.2039], ["H", 0.2608, 0.4625, 0.8143], ["H", 0.4745, 0.3004, 0.819], ["H", 0.3745, 0.8088, 0.9146], ["H", 0.8996, 0.333, 0.8087]]}, "structure_after_r2scan": {"lattice_angstrom": [[11.424, 0.0, 0.0], [-5.712, 9.894, 0.0], [0.0, 0.0, 26.512]], "sites_fractional": [["W", 0.2336, 0.7417, 0.0604], ["Se", 0.901, 0.4091, 0.9974], ["Se", 0.9002, 0.4093, 0.1233], ["W", 0.4008, 0.0767, 0.0602], ["Se", 0.0678, 0.7426, 0.9971], ["Se", 0.0674, 0.7425, 0.1233], ["W", 0.2338, 0.2422, 0.0603], ["Se", 0.9011, 0.9095, 0.9972], ["Se", 0.9007, 0.909, 0.1231], ["W", 0.4007, 0.5765, 0.0604], ["Se", 0.0675, 0.2428, 0.9974], ["Se", 0.0673, 0.2423, 0.1234], ["W", 0.568, 0.909, 0.0603], ["Se", 0.2334, 0.5749, 0.9974], ["Se", 0.234, 0.5759, 0.1236], ["W", 0.568, 0.4093, 0.0603], ["Se", 0.234, 0.0761, 0.9972], ["Se", 0.2343, 0.0759, 0.1233], ["W", 0.7339, 0.7427, 0.06], ["Se", 0.4008, 0.4094, 0.9975], ["Se", 0.4007, 0.4094, 0.1231], ["W", 0.9009, 0.076, 0.0603], ["Se", 0.567, 0.7423, 0.9971], ["Se", 0.5677, 0.7426, 0.1234], ["W", 0.7337, 0.2423, 0.0602], ["Se", 0.401, 0.9095, 0.998], ["Se", 0.4009, 0.9094, 0.1231], ["W", 0.9011, 0.5762, 0.0601], ["Se", 0.5676, 0.2429, 0.9971], ["Se", 0.5674, 0.2421, 0.1232], ["W", 0.0677, 0.9092, 0.0602], ["Se", 0.7342, 0.576, 0.9971], ["Se", 0.735, 0.577, 0.1229], ["W", 0.0674, 0.4092, 0.0606], ["Se", 0.7342, 0.0758, 0.9973], ["Se", 0.7342, 0.0759, 0.1233], ["O", 0.4856, 0.2183, 0.812], ["Hf", 0.1463, 0.4129, 0.389], ["Hf", 0.6441, 0.264, 0.7582], ["O", 0.6127, 0.6749, 0.4641], ["O", 0.6103, 0.9235, 0.5217], ["Hf", 0.3372, 0.5682, 0.5825], ["O", 0.6858, 0.8515, 0.6089], ["O", 0.8684, 0.5573, 0.6277], ["O", 0.5953, 0.4117, 0.2265], ["O", 0.7891, 0.3851, 0.4345], ["Hf", 0.4119, 0.5445, 0.4678], ["O", 0.0671, 0.2937, 0.7434], ["O", 0.0814, 0.8891, 0.4407], ["O", 0.2152, 0.5561, 0.3308], ["O", 0.5209, 0.9191, 0.6813], ["O", 0.53, 0.5254, 0.3819], ["O", 0.83, 0.7477, 0.5617], ["O", 0.1408, 0.4312, 0.5888], ["Ti", 0.5846, 0.9393, 0.7462], ["O", 0.8565, 0.6435, 0.405], ["O", 0.3066, 0.1806, 0.5526], ["O", 0.5242, 0.2694, 0.6216], ["Hf", 0.576, 0.4466, 0.2967], ["O", 0.4026, 0.435, 0.6216], ["Hf", 0.3939, 0.321, 0.3999], ["O", 0.3091, 0.4091, 0.5315], ["Hf", 0.5096, 0.0878, 0.6577], ["O", 0.7934, 0.7702, 0.6731], ["O", 0.4588, 0.5295, 0.2813], ["Hf", 0.61, 0.2787, 0.4728], ["O", 0.1131, 0.1026, 0.488], ["Hf", 0.1162, 0.2345, 0.5362], ["Hf", 0.4555, 0.3679, 0.5565], ["O", 0.9306, 0.8813, 0.3662], ["O", 0.4837, 0.3797, 0.4758], ["O", 0.2697, 0.1866, 0.6696], ["Hf", 0.2094, 0.0498, 0.6128], ["O", 0.9713, 0.3987, 0.6795], ["O", 0.0804, 0.1231, 0.597], ["O", 0.8487, 0.1221, 0.6307], ["O", 0.2651, 0.1141, 0.4106], ["Ti", 0.1578, 0.1951, 0.7244], ["O", 0.3245, 0.5355, 0.8083], ["O", 0.8499, 0.3298, 0.7776], ["O", 0.4039, 0.6459, 0.6579], ["O", 0.6152, 0.7967, 0.3652], ["Hf", 0.7254, 0.7221, 0.3978], ["O", 0.3415, 0.6082, 0.4098], ["O", 0.5953, 0.0809, 0.5916], ["Hf", 0.0066, 0.4812, 0.6107], ["O", 0.3278, 0.3784, 0.7288], ["O", 0.2678, 0.3669, 0.4376], ["Hf", 0.8006, 0.6069, 0.6941], ["O", 0.2726, 0.8689, 0.807], ["Hf", 0.1609, 0.641, 0.4841], ["O", 0.7246, 0.6491, 0.3197], ["O", 0.1983, 0.1005, 0.7687], ["Hf", 0.2923, 0.7099, 0.8207], ["O", 0.763, 0.0292, 0.7463], ["O", 0.6542, 0.4054, 0.5403], ["O", 0.9913, 0.0787, 0.6926], ["O", 0.3243, 0.6308, 0.5091], ["O", 0.8226, 0.3293, 0.5875], ["Ti", 0.0246, 0.7896, 0.3812], ["O", 0.1388, 0.701, 0.4164], ["Hf", 0.8658, 0.4841, 0.3666], ["O", 0.5599, 0.5884, 0.711], ["O", 0.2637, 0.3524, 0.3468], ["Hf", 0.4287, 0.623, 0.336], ["Hf", 0.2383, 0.7406, 0.3507], ["O", 0.4494, 0.1, 0.5025], ["O", 0.5383, 0.6239, 0.5593], ["O", 0.7152, 0.3967, 0.3221], ["Hf", 0.9943, 0.7461, 0.5804], ["Hf", 0.5794, 0.9564, 0.3642], ["Hf", 0.446, 0.9352, 0.544], ["O", 0.0291, 0.6068, 0.5408], ["O", 0.4749, 0.7674, 0.7732], ["O", 0.6449, 0.5104, 0.6376], ["Hf", 0.3808, 0.0764, 0.3577], ["O", 0.0363, 0.8872, 0.6363], ["Hf", 0.9997, 0.0218, 0.4254], ["Hf", 0.8888, 0.1907, 0.7024], ["O", 0.5171, 0.2265, 0.4076], ["Ti", 0.7076, 0.3924, 0.602], ["O", 0.9538, 0.3708, 0.3704], ["Hf", 0.389, 0.5783, 0.734], ["O", 0.0092, 0.198, 0.4104], ["O", 0.9507, 0.6163, 0.733], ["O", 0.3147, 0.9387, 0.7021], ["O", 0.1283, 0.9173, 0.5478], ["O", 0.7285, 0.0941, 0.403], ["O", 0.0768, 0.4504, 0.4561], ["O", 0.4241, 0.2614, 0.3258], ["O", 0.3666, 0.7646, 0.5891], ["Hf", 0.711, 0.8125, 0.5244], ["O", 0.4225, 0.7946, 0.3169], ["O", 0.5548, 0.0928, 0.3186], ["Hf", 0.8925, 0.9614, 0.6265], ["O", 0.9509, 0.2346, 0.514], ["Hf", 0.0378, 0.5109, 0.7469], ["O", 0.7179, 0.1928, 0.4966], ["O", 0.2344, 0.6346, 0.7235], ["O", 0.409, 0.9288, 0.3937], ["Hf", 0.4675, 0.3664, 0.6836], ["O", 0.3449, 0.9731, 0.6093], ["O", 0.2783, 0.8496, 0.4983], ["Hf", 0.6028, 0.6699, 0.6373], ["Hf", 0.7714, 0.1145, 0.5572], ["Hf", 0.2432, 0.0156, 0.4868], ["O", 0.6613, 0.4341, 0.7298], ["O", 0.4705, 0.1953, 0.7146], ["O", 0.3524, 0.7406, 0.8896], ["O", 0.8621, 0.9973, 0.5494], ["O", 0.1213, 0.6801, 0.6336], ["O", 0.823, 0.8876, 0.4536], ["O", 0.5372, 0.0546, 0.7743], ["Hf", 0.3316, 0.0333, 0.7683], ["Hf", 0.3058, 0.7781, 0.6617], ["O", 0.6983, 0.2044, 0.6942], ["O", 0.2048, 0.904, 0.3402], ["Hf", 0.8729, 0.2577, 0.442], ["O", 0.1028, 0.5632, 0.816], ["O", 0.0242, 0.6561, 0.334], ["H", 0.7967, 0.7105, 0.2979], ["H", 0.6231, 0.1884, 0.3146], ["H", 0.2744, 0.3466, 0.3109], ["H", 0.542, 0.426, 0.2017], ["H", 0.2492, 0.4477, 0.8163], ["H", 0.4575, 0.2818, 0.8218], ["H", 0.3679, 0.8081, 0.9145], ["H", 0.8773, 0.3096, 0.8094]]}, "definitions": "The barrier for holes is the channel's valence edge less the insulator's, and that for electrons is the insulator's conduction edge less the channel's. By our own rule, the glass's valence edge passes over one filled level for every 20 anions, which in oxides usually puts it 0.2 to 0.7 eV under the highest, and with nitrogen can put it further. Its conduction edge passes over up to as many empty levels that are spread over fewer than ten atoms.", "run_times": ["r²SCAN and HSE06 on the channel in our DFT code, 2 runs (3 to 12 atoms): 24 to 45 s each on 16 vCPUs (AMD EPYC, Intel Xeon).", "melt, quench and vibrations of the glass with PET-MAD, 6 runs (99 atoms): 1,401 to 1,451 s each on 4 vCPUs (AMD EPYC).", "r²SCAN relaxation of the glass in our DFT code, 6 runs (99 atoms): 182 to 562 s each on 16 vCPUs (AMD EPYC).", "levels of the glass in our DFT code, once with HSE06 and twice with dielectric-dependent PBE0, 6 runs (99 atoms): 435 to 839 s each on 16 vCPUs (AMD EPYC, Intel Xeon).", "melt and quench of the film with PET-MAD, 16 runs (132 atoms): 1,565 to 3,953 s each on 4 vCPUs (AMD EPYC).", "relaxation of the sheet on the film with PET-MAD and D3, 16 runs (168 atoms): 408 to 950 s each on 4 vCPUs (AMD EPYC).", "r²SCAN+rVV10 relaxation of the stack in our DFT code, 16 runs (168 atoms): 95 to 374 s each on 16 vCPUs (AMD EPYC, Intel Xeon)."]}